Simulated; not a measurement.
{"material": "Ge₀.₈₇₅Sn₀.₁₂₅/CdS₀.₆₈₇₅Se₀.₃₁₂₅ on InP(110)", "family": "junctions between semiconductors of different families", "design": {"substrate": "InP", "face": "110", "first": "Ge0.875Sn0.125", "second": "CdS0.6875Se0.3125"}, "method": "VASP, version 6.6.1. Each layer is strained to the substrate's lattice and relaxed in r²SCAN+rVV10, an alloy as one quasirandom cell of 32 atoms. Its band edges are HSE06's, plus the shift that spin–orbit coupling gives the valence edge at Γ in r²SCAN. An alloy's conduction edge is the centre of its lowest valley, by our own unfolding of the cell's states. A cubic alloy's valence edge comes from the centre of its cell's three top levels, which our own code splits again by the standard three-band formula, with the parent crystals' calculated splitting under that strain and the cell's own strength of spin–orbit coupling. A superlattice of the two, of 24 to 128 atoms and relaxed in r²SCAN, lines them up by the electrostatic potential at its inner atoms. Our own optimiser moves the atoms, and a step whose electrons don't converge is discarded and repeated with another algorithm.", "check_against_measurements": {"summary": "Against 14 measured junctions between families, the barrier for holes missed by 0.38 eV on average and by up to 0.75. Ten have germanium or its tin alloy as one side, six of them from one laboratory, and all ten steps came out too large in size. Only two join a III–V to a II–VI, and both came out about 0.2 eV too small. The other two, with silicon and copper chloride, came out 0.6 eV too small, and silicon-rich layers were left out of these rules after that was seen. Ten were measured on (001), where the offset depends on the interface's make-up, and all were calculated on (110). Barriers for electrons missed by 0.34 on average, their changes were no better than predicting none, and the gaps weren't scored.", "properties": {"barrier for holes": {"bar": "missed, with values 0.38 eV off on average against a bar of 0.34, though its error in a change is 0.17 where predicting no change has 0.49", "least_change_taken_as_resolved": "0.65 eV"}}, "failed": {"barrier for electrons": "an error in a change of 0.34 eV, against a bar of 0.17 and 0.33 for predicting no change"}}, "no_result": "In HSE06 the s-like conduction state of Ge₀.₈₇₅Sn₀.₁₂₅ lies below the top of its valence band, even without spin–orbit coupling, so it has no ordinary band edges.", "run_times": ["r²SCAN+rVV10 relaxation of a strained layer in VASP, 2 runs (32 atoms): 1,862 to 2,106 s each on 16 vCPUs (AMD EPYC, Intel Xeon).", "r²SCAN and HSE06 levels of a strained layer in VASP, 2 runs (32 atoms): 2,139 to 5,863 s each on 16 vCPUs (AMD EPYC).", "r²SCAN levels of a strained layer, without and with spin–orbit coupling, in VASP, 2 runs (32 atoms): 1,452 to 2,381 s each on 16 vCPUs (AMD EPYC).", "r²SCAN relaxation of the superlattice in VASP (128 atoms): 4,422 s on 60 vCPUs (AMD EPYC)."]}